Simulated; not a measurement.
{"formula": "AuSn", "space_group": "P6_3/mmc", "property": "relaxed structure and ground state", "method": {"name": "PBEsol", "program": "VASP 6.6.1", "in_general": "The crystal is relaxed with density functional theory in VASP, a plane-wave PAW code, using PBEsol, a GGA functional, with spin. DFT starts from a learned potential's guess (PET-MAD or PET-OMat) where that lies near the starting structure, and from the starting structure too where the guess goes far. A few collinear magnetic orders are tried wherever a moment survives, and the relaxation keeps the starting symmetry unless such an order lowers it. All this is at 0 K, for perfectly ordered crystals, without zero-point energy, spin–orbit coupling, a Hubbard U or long-range dispersion forces. VASP gives the energies, forces and stresses, and our own optimiser moves the atoms and the cell, with the stress corrected for the finite cutoff."}, "values": {"volume_Å3_per_atom": 22.57, "density_g_per_cm3": 11.61, "formation_energy_eV_per_atom": -0.196, "band_gap_eV": 0.0, "magnetic_order": "none"}, "structure": {"cell": {"a": 4.331, "c": 5.557}, "sites": [["Au", "2a", 0, 0, 0], ["Sn", "2c", "1/3", "2/3", 0.25]], "relaxed_in": "PBEsol", "starting_structure": "a measured one from the Crystallography Open Database", "before_relaxation": {"space_group": "P6_3/mmc", "cell": {"a": 4.323, "c": 5.523}, "sites": [["Au", "2a", 0, 0, 0], ["Sn", "2c", "1/3", "2/3", 0.25]]}}, "measured": ["Measured at an unlisted temperature: a = 4.323 Å and c = 5.523 Å (Zeitschrift für Physikalische Chemie, Abteilung B: Chemie der Elementarprozesse, Aufbau der Materie 14, 91, 1931; COD 1510301). Cells that old were often given in kX units, and so may be 0.2% too short. The relaxed volume is 1.0% larger."], "notes_on_the_results": {"notes": ["Relaxed AuSn: space group P6_3/mmc, 4 atoms in the primitive cell, 22.57 Å³ per atom, 11.61 g/cm³", "Neighbours: Au has 2 Au at 2.78 Å and 6 Sn at 2.86 Å. Sn has 6 Au at 2.86 Å. The shortest Sn–Sn distance is 3.74 Å.", "Formation energy: −0.196 eV per atom, from fcc Au (space group Fm-3m) and white Sn (space group I4_1/amd; PBEsol puts this form 30 meV per atom lower than grey Sn).", "Magnetism: no moments. No lower state came from starting with parallel spins.", "Band gap (PBEsol): none, so it is a metal. The density of states at the Fermi level, averaged over about 0.1 eV, is 0.33 per eV per atom."]}, "run_times": {"this_calculation": ["VASP, PBEsol single point, 3 runs (4 atoms, light settings): from 11 s (384 k-points) to 27 s (384 k-points, spin-polarised) on 16 vCPUs, summing to 57 s.", "The learned potential PET-OMat, finite-difference Hessian to precondition DFT's relaxation, 2 runs (4 atoms): 8 to 9 s each on 4 vCPUs (Intel Xeon).", "VASP, PBEsol relaxation, 2 runs (4 atoms): 41 s (294 k-points, 4 steps) and 2.0 min (1,440 k-points, 3 steps) on 16 vCPUs.", "VASP, PBEsol single point with band energies (4 atoms, 567 k-points, bands at 114 k-points): 33 s on 16 vCPUs (Intel Xeon).", "Together these used 68 vCPU-minutes."]}}